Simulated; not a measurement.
{"formula": "ZnSnAs2", "space_group": "I-42d", "property": "the elastic constants, and the bulk, shear and Young's moduli", "method": {"name": "small strains, starting from the crystal as relaxed in PBE+D3", "program": "our DFT code", "run_in": "PBE+D3", "as_run": ["Our DFT code strained the relaxed crystal, in PBE+D3."], "in_general": "The cell is strained slightly along each independent direction, its atoms are relaxed, and the elastic constants are read from the stresses, in the ground state's own method and magnetic order. The moduli are Hill's means for a dense polycrystal at 0 K. They say how a perfect crystal gives at first, and nothing of when it yields or breaks. Our DFT code, VASP or ABINIT gives the forces and stresses, and our own scripts fit the constants to them. Outside our DFT code they also relax the atoms, and they correct VASP's stress for its cutoff."}, "notes": ["Our DFT code strained the relaxed crystal, in PBE+D3."], "values": {"bulk_modulus_in_GPa": 60, "shear_modulus_in_GPa": 32, "Young's_modulus_in_GPa": 80}, "structure": {"cell": {"a": 5.857, "c": 11.766}, "sites": [["Zn", "4a", 0, 0, 0], ["Sn", "4b", 0, 0, 0.5], ["As", "8d", 0.2248, 0.25, 0.125]], "relaxed_in": "PBE+D3", "starting_structure": "a measured one from the Crystallography Open Database"}, "notes_on_the_results": {"notes": ["Elastic constants in GPa (atoms relaxed under strains of about 2%, x along a and y in the plane of a and b): C₁₁ = 86.0, C₁₂ = 46.5, C₁₃ = 45.9, C₃₃ = 88.4, C₄₄ = 42.2, C₆₆ = 42.4.", "A polycrystal, by Hill's mean: bulk modulus 59.6 GPa, shear modulus 31.5 GPa, Young's modulus 80.4 GPa, Poisson's ratio 0.28."]}, "run_times": {"this_calculation": ["Our DFT code, PBE+D3 relaxation in a fixed cell for the elastic constants, 4 runs (8 atoms, 12×12×12 k-mesh): from 66 s to 4.0 min (both of those: 5 steps) on 16 vCPUs, summing to 10 min."]}}